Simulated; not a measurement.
{"formula": "YGaF6", "space_group": "Fm-3m", "property": "surface energy and band edges", "of": {"face": "(1 0 0)", "termination": "F, with YGaF4 at 2.17 Å beneath it as cut"}, "method": {"name": "r²SCAN on a slab, with HSE06 for the band edges that are marked so", "program": "dft", "known_error": "In our tests on ten faces, ionisation energies were on average 0.4 eV off in HSE06 and 0.8 in r²SCAN, and up to 1.1 and 1.7 too low (MgO), and seven faces' affinities 0.3 and 0.4 eV off on average, and up to 0.9 and 1.2; the surface energy is untested."}, "notes": ["The band edges are the crystal's own, and leave out the face's states in the gap.", "The cut isn't flat, but goes round some atoms.", "The cut breaks 6.1 Ga–F (1.89 Å) bonds per nm², for the two new faces together.", "The slab is bare and stoichiometric. A learned potential (PET-OMat) chose its cut and starting positions, from which r²SCAN relaxed it, with its middle held. A reconstruction may have been missed.", "The remaining notes are on the crystal's structure and ground state.", "The gap of a halide in r²SCAN is typically 25 to 35% too narrow, by our tests."], "caution": "Some of these results are doubtful; see the notes after them.", "structure": {"cell": {"a": 8.111}, "sites": [["Y", "4a", 0, 0, 0], ["Ga", "4b", 0.5, 0.5, 0.5], ["F", "24e", 0.2675, 0, 0]], "relaxed_in": "r²SCAN", "starting_structure": "a calculated one from the Alexandria database", "slab": {"atoms": 40, "thickness_A": 20.3, "surface_cell": {"a": 5.74, "b": 5.74, "gamma": 90.0}}}, "values": {"surface_energy_J_per_m2": 0.71, "ionisation_energy_eV": 11.51, "electron_affinity_eV": 3.9, "ionisation_energy_hse06_eV": 12.72, "electron_affinity_hse06_eV": 3.69, "gap_at_face_eV": 5.87, "filled_surface_states_above_valence_top_eV": 1.46, "empty_surface_states_below_conduction_bottom_eV": 0.28, "tensile_surface_stress_averaged_over_directions_N_per_m": 0.5, "outer_atoms_move_out_from_slab_middle_A": {"F": 0.02}}, "ground_state": {"method": "r²SCAN", "program": "dft", "energy_above_hull_meV_per_atom": 43, "magnetic_order": "none"}, "notes_on_the_results": {"notes": ["The gap is wider than any in our tests, so the band edges may be off by more than in those.", "Another cut of this face gives 0.73 J/m²."]}, "run_times": {"this_property": ["The learned potential PET-OMat, first guess at the structure, which DFT may not use (8 atoms): 8 s on 4 vCPUs (Intel Xeon).", "The learned potential PET-OMat, screening and relaxations of candidate slabs, 3 runs (at most 128 atoms): from 2.0 min (1 face) to 8.5 min (7 faces) on 16 vCPUs, summing to 13 min.", "r²SCAN relaxation in a fixed cell, 2 runs (24 atoms, 9 k-points, cell with vacuum): 17 s (4 steps) and 21 s (5 steps) on 4 vCPUs (Intel Xeon).", "r²SCAN relaxation in a fixed cell, 8 runs (cell with vacuum): from 10 s (40 atoms, 9 k-points, 5 steps) to 2.7 min (80 atoms, 6 k-points, 12 steps) on 16 vCPUs (Intel Xeon), summing to 5.1 min.", "r²SCAN single point, 13 runs: from 4 s (8 atoms, 108 k-points) to 31 s (40 atoms, 16 k-points, cell with vacuum) on 4 vCPUs, summing to 3.7 min.", "r²SCAN single point, 5 runs (12 k-points, cell with vacuum): from 12 s (48 atoms) to 51 s (80 atoms) on 16 vCPUs, summing to 2.6 min.", "r²SCAN single point with band energies, 5 runs (cell with vacuum): from 18 s (40 atoms, 16 k-points, bands at 17 k-points) to 71 s (80 atoms, 12 k-points, bands at 22 k-points) on 16 vCPUs, summing to 2.7 min.", "r²SCAN single point with band energies (8 atoms, 4×4×4 k-mesh, bands at 1 k-point): 3 s on 4 vCPUs (AMD EPYC).", "HSE06 single point (8 atoms, 4×4×4 k-mesh): 7 s on 16 vCPUs (AMD EPYC).", "HSE06 single point, 4 runs (cell with vacuum): from 10 s (24 atoms, 9 k-points) to 39 s (32 atoms, 6 k-points) on 16 vCPUs, summing to 99 s.", "Together these used 7.0 vCPU-hours.", "These runs were for 5 cuts of its faces together."]}}